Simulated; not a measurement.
{"material": "amorphous Al₀.₇Zr₀.₃O₁.₄₁N₀.₁₆ on GaN", "family": "amorphous insulators on GaN and silicon carbide", "design": {"channel": "GaN", "host": "Al", "guest": "Zr", "share": 0.3, "nitrogen": 0.1}, "what": "one periodic stack of amorphous Al₀.₇Zr₀.₃O₁.₄₁N₀.₁₆ and GaN(0001), with two interfaces", "formula": "Al32Ga120Zr14H18N128O73", "method": "Quenched from the melt with the learned potential PET-MAD, and partly relaxed in r²SCAN with the channel's inner planes held. The barriers use this stack's line-up, HSE06 edges for the channel, and dielectric-dependent PBE0 edges for the vibrating glass. The channel is two mirrored halves, whose backs are capped with hydrogen and face each other across a gap.", "check_against_measurements": {"summary": "Barriers for holes were compared with 18 photoemission values from three groups, mostly of simple oxides on GaN. A change of insulator within one group's values was 0.63 eV off, against 1.03 eV for predicting no change, but among the metal oxides alone it was hardly better than predicting no change. Barriers for electrons failed the same check (1.6 eV off, no better than no change), and oxynitrides, the interface's own dipole and the other properties are unchecked.", "properties": {"barrier for holes": {"bar": "missed, with an error in a change of 0.63 eV, where 0.5 was allowed and predicting no change gives 1.03", "least_change_taken_as_resolved": "0.65 eV"}}, "failed": {"barrier for electrons": "an error in a change of 1.63 eV, against a bar of 0.50 and 1.60 for predicting no change"}}, "known_limit": "Against 12 measured cases on GaN and SiC, ten of this method's conduction edges were within about 0.8 eV, as often high as low. MgO's was about 3 eV too low, and that of an oxide of Al and Ti 1.5 eV too high. So a change in the barrier for electrons between insulators was no better than predicting none.", "caveats": ["By our own rule, a cell is partly crystallised if its cations' strongest Bragg peak is over half a perfect crystal's. Glassy ones have 0.15 to 0.4 of it, and some lie between.", "The hybrid's gaps of these glasses can miss those of real films by about 2 eV either way. Silica's is 9.9 eV against a measured 8.9 (Afanas'ev and Stesmans, 2000), and MgO's barriers on GaN are 2.3 eV for holes and 0.1 for electrons, against a measured 1.2 and 2.8 (Supardan and colleagues, 2019)."], "against_photoemission": "This very pair wasn't compared. In the check's Al₂O₃ on GaN, the insulator's conduction edge over the channel's valence edge is 0.13 eV above the median of 3 series of measurements (whose values span 0.8 eV), and the barrier for holes is within 0.1 eV of the median of 2 series of measurements (whose values span 0.8 eV). Nitrogen moves the valence edge, and this design may miss by another amount.", "quench_ps": 13.8, "partly_crystallised": false, "strongest_bragg_peak_of_the_cations": 0.168, "barriers_ev": {"electrons": 2.385, "holes": 0.477}, "r2scan_gap_at_one_k_point_ev": 1.81, "largest_force_left_ev_angstrom": 0.044, "structure_from_learned_potential": {"lattice_angstrom": [[9.567, 5.524, 0.0], [-9.567, 5.524, 0.0], [0.0, 0.0, 45.534]], "sites_fractional": [["Ga", 0.0128, 0.5006, 0.6202], ["Ga", 0.1757, 0.8398, 0.6157], ["Ga", 0.0033, 0.0045, 0.6128], ["Ga", 0.1685, 0.3339, 0.6149], ["Ga", 0.3356, 0.6694, 0.6184], ["Ga", 0.3351, 0.172, 0.617], ["Ga", 0.4984, 0.4989, 0.6153], ["Ga", 0.6695, 0.8363, 0.615], ["Ga", 0.5046, 0.0006, 0.6143], ["Ga", 0.6685, 0.3284, 0.6182], ["Ga", 0.8361, 0.6667, 0.6095], ["Ga", 0.8375, 0.169, 0.6162], ["N", 0.1695, 0.6699, 0.6034], ["N", 0.3393, 0.0075, 0.6016], ["N", 0.171, 0.1697, 0.6004], ["N", 0.3343, 0.5037, 0.6018], ["N", 0.5009, 0.8309, 0.6015], ["N", 0.5052, 0.3347, 0.603], ["N", 0.6682, 0.6655, 0.6018], ["N", 0.8348, 0.0007, 0.6008], ["N", 0.6707, 0.1685, 0.6012], ["N", 0.8396, 0.4989, 0.6054], ["N", 0.0039, 0.8333, 0.6016], ["N", 0.0033, 0.3364, 0.6015], ["Ga", 0.1671, 0.6663, 0.5601], ["Ga", 0.3345, 0.0018, 0.559], ["Ga", 0.1682, 0.168, 0.5583], ["Ga", 0.3329, 0.501, 0.5593], ["Ga", 0.4992, 0.8323, 0.5591], ["Ga", 0.5005, 0.3327, 0.5597], ["Ga", 0.6653, 0.6665, 0.5583], ["Ga", 0.833, 0.0007, 0.5585], ["Ga", 0.6674, 0.1668, 0.5591], ["Ga", 0.8345, 0.4973, 0.5597], ["Ga", 0.0021, 0.8345, 0.5581], ["Ga", 0.0003, 0.3336, 0.5593], ["N", 0.0, 0.5, 0.5451], ["N", 0.1667, 0.8333, 0.5451], ["N", 0.0, 0.0, 0.5451], ["N", 0.1667, 0.3333, 0.5451], ["N", 0.3333, 0.6667, 0.5451], ["N", 0.3333, 0.1667, 0.5451], ["N", 0.5, 0.5, 0.5451], ["N", 0.6667, 0.8333, 0.5451], ["N", 0.5, 0.0, 0.5451], ["N", 0.6667, 0.3333, 0.5451], ["N", 0.8333, 0.6667, 0.5451], ["N", 0.8333, 0.1667, 0.5451], ["Ga", 0.0, 0.5, 0.5021], ["Ga", 0.1667, 0.8333, 0.5021], ["Ga", 0.0, 0.0, 0.5021], ["Ga", 0.1667, 0.3333, 0.5021], ["Ga", 0.3333, 0.6667, 0.5021], ["Ga", 0.3333, 0.1667, 0.5021], ["Ga", 0.5, 0.5, 0.5021], ["Ga", 0.6667, 0.8333, 0.5021], ["Ga", 0.5, 0.0, 0.5021], ["Ga", 0.6667, 0.3333, 0.5021], ["Ga", 0.8333, 0.6667, 0.5021], ["Ga", 0.8333, 0.1667, 0.5021], ["N", 0.1667, 0.6667, 0.488], ["N", 0.3333, 1.0, 0.488], ["N", 0.1667, 0.1667, 0.488], ["N", 0.3333, 0.5, 0.488], ["N", 0.5, 0.8333, 0.488], ["N", 0.5, 0.3333, 0.488], ["N", 0.6667, 0.6667, 0.488], ["N", 0.8333, 1.0, 0.488], ["N", 0.6667, 0.1667, 0.488], ["N", 0.8333, 0.5, 0.488], ["N", 0.0, 0.8333, 0.488], ["N", 1.0, 0.3333, 0.488], ["Ga", 0.1667, 0.6667, 0.4451], ["Ga", 0.3333, 1.0, 0.4451], ["Ga", 0.1667, 0.1667, 0.4451], ["Ga", 0.3333, 0.5, 0.4451], ["Ga", 0.5, 0.8333, 0.4451], ["Ga", 0.5, 0.3333, 0.4451], ["Ga", 0.6667, 0.6667, 0.4451], ["Ga", 0.8333, 1.0, 0.4451], ["Ga", 0.6667, 0.1667, 0.4451], ["Ga", 0.8333, 0.5, 0.4451], ["Ga", 0.0, 0.8333, 0.4451], ["Ga", 1.0, 0.3333, 0.4451], ["N", 0.0, 0.5, 0.431], ["N", 0.1667, 0.8333, 0.431], ["N", 0.0, 0.0, 0.431], ["N", 0.1667, 0.3333, 0.431], ["N", 0.3333, 0.6667, 0.431], ["N", 0.3333, 0.1667, 0.431], ["N", 0.5, 0.5, 0.431], ["N", 0.6667, 0.8333, 0.431], ["N", 0.5, 0.0, 0.431], ["N", 0.6667, 0.3333, 0.431], ["N", 0.8333, 0.6667, 0.431], ["N", 0.8333, 0.1667, 0.431], ["Ga", 0.0, 0.5, 0.388], ["Ga", 0.1667, 0.8333, 0.388], ["Ga", 0.0, 0.0, 0.388], ["Ga", 0.1667, 0.3333, 0.388], ["Ga", 0.3333, 0.6667, 0.388], ["Ga", 0.3333, 0.1667, 0.388], ["Ga", 0.5, 0.5, 0.388], ["Ga", 0.6667, 0.8333, 0.388], ["Ga", 0.5, 0.0, 0.388], ["Ga", 0.6667, 0.3333, 0.388], ["Ga", 0.8333, 0.6667, 0.388], ["Ga", 0.8333, 0.1667, 0.388], ["N", 0.1667, 0.6667, 0.374], ["N", 0.3333, 1.0, 0.374], ["N", 0.1667, 0.1667, 0.374], ["N", 0.3333, 0.5, 0.374], ["N", 0.5, 0.8333, 0.374], ["N", 0.5, 0.3333, 0.374], ["N", 0.6667, 0.6667, 0.374], ["N", 0.8333, 1.0, 0.374], ["N", 0.6667, 0.1667, 0.374], ["N", 0.8333, 0.5, 0.374], ["N", 0.0, 0.8333, 0.374], ["N", 1.0, 0.3333, 0.374], ["H", 0.3333, 1.0, 0.3516], ["H", 0.1667, 0.1667, 0.3516], ["H", 0.3333, 0.5, 0.3516], ["H", 0.5, 0.8333, 0.3516], ["H", 0.6667, 0.6667, 0.3516], ["H", 0.6667, 0.1667, 0.3516], ["H", 0.8333, 0.5, 0.3516], ["H", 0.0, 0.8333, 0.3516], ["H", 1.0, 0.3333, 0.3516], ["Ga", 0.9969, 0.4963, 0.9991], ["Ga", 0.1601, 0.8351, 0.9945], ["Ga", 0.9971, 0.9986, 0.0008], ["Ga", 0.1648, 0.3331, 0.0027], ["Ga", 0.3295, 0.6692, 0.9986], ["Ga", 0.3361, 0.1698, 0.9977], ["Ga", 0.4963, 0.4998, 0.0022], ["Ga", 0.6627, 0.8341, 0.0011], ["Ga", 0.4988, 0.0014, 0.0], ["Ga", 0.6672, 0.337, 0.0023], ["Ga", 0.8328, 0.6674, 0.0027], ["Ga", 0.8328, 0.1673, 0.0018], ["N", 0.1627, 0.6685, 0.0118], ["N", 0.329, 0.9993, 0.012], ["N", 0.1671, 0.1642, 0.0134], ["N", 0.3324, 0.5055, 0.0145], ["N", 0.4953, 0.8328, 0.0141], ["N", 0.4983, 0.3328, 0.015], ["N", 0.6647, 0.6686, 0.0146], ["N", 0.8313, 0.9999, 0.0148], ["N", 0.6652, 0.1679, 0.0142], ["N", 0.8354, 0.5019, 0.0153], ["N", 0.9999, 0.8344, 0.0142], ["N", 0.9976, 0.3321, 0.0155], ["Ga", 0.1662, 0.6676, 0.0556], ["Ga", 0.3318, 0.9995, 0.0556], ["Ga", 0.1674, 0.1659, 0.0567], ["Ga", 0.3335, 0.5018, 0.0573], ["Ga", 0.4988, 0.8329, 0.0569], ["Ga", 0.4991, 0.3324, 0.0574], ["Ga", 0.6665, 0.6672, 0.0575], ["Ga", 0.8334, 0.9999, 0.0574], ["Ga", 0.6662, 0.1664, 0.0573], ["Ga", 0.8344, 0.5002, 0.0576], ["Ga", 0.0015, 0.8338, 0.0569], ["Ga", 0.9996, 0.3336, 0.0577], ["N", 0.0, 0.5, 0.0711], ["N", 0.1667, 0.8333, 0.0711], ["N", 0.0, 0.0, 0.0711], ["N", 0.1667, 0.3333, 0.0711], ["N", 0.3333, 0.6667, 0.0711], ["N", 0.3333, 0.1667, 0.0711], ["N", 0.5, 0.5, 0.0711], ["N", 0.6667, 0.8333, 0.0711], ["N", 0.5, 0.0, 0.0711], ["N", 0.6667, 0.3333, 0.0711], ["N", 0.8333, 0.6667, 0.0711], ["N", 0.8333, 0.1667, 0.0711], ["Ga", 0.0, 0.5, 0.1141], ["Ga", 0.1667, 0.8333, 0.1141], ["Ga", 0.0, 0.0, 0.1141], ["Ga", 0.1667, 0.3333, 0.1141], ["Ga", 0.3333, 0.6667, 0.1141], ["Ga", 0.3333, 0.1667, 0.1141], ["Ga", 0.5, 0.5, 0.1141], ["Ga", 0.6667, 0.8333, 0.1141], ["Ga", 0.5, 0.0, 0.1141], ["Ga", 0.6667, 0.3333, 0.1141], ["Ga", 0.8333, 0.6667, 0.1141], ["Ga", 0.8333, 0.1667, 0.1141], ["N", 0.1667, 0.6667, 0.1281], ["N", 0.3333, 1.0, 0.1281], ["N", 0.1667, 0.1667, 0.1281], ["N", 0.3333, 0.5, 0.1281], ["N", 0.5, 0.8333, 0.1281], ["N", 0.5, 0.3333, 0.1281], ["N", 0.6667, 0.6667, 0.1281], ["N", 0.8333, 1.0, 0.1281], ["N", 0.6667, 0.1667, 0.1281], ["N", 0.8333, 0.5, 0.1281], ["N", 0.0, 0.8333, 0.1281], ["N", 1.0, 0.3333, 0.1281], ["Ga", 0.1667, 0.6667, 0.1711], ["Ga", 0.3333, 1.0, 0.1711], ["Ga", 0.1667, 0.1667, 0.1711], ["Ga", 0.3333, 0.5, 0.1711], ["Ga", 0.5, 0.8333, 0.1711], ["Ga", 0.5, 0.3333, 0.1711], ["Ga", 0.6667, 0.6667, 0.1711], ["Ga", 0.8333, 1.0, 0.1711], ["Ga", 0.6667, 0.1667, 0.1711], ["Ga", 0.8333, 0.5, 0.1711], ["Ga", 0.0, 0.8333, 0.1711], ["Ga", 1.0, 0.3333, 0.1711], ["N", 0.0, 0.5, 0.1852], ["N", 0.1667, 0.8333, 0.1852], ["N", 0.0, 0.0, 0.1852], ["N", 0.1667, 0.3333, 0.1852], ["N", 0.3333, 0.6667, 0.1852], ["N", 0.3333, 0.1667, 0.1852], ["N", 0.5, 0.5, 0.1852], ["N", 0.6667, 0.8333, 0.1852], ["N", 0.5, 0.0, 0.1852], ["N", 0.6667, 0.3333, 0.1852], ["N", 0.8333, 0.6667, 0.1852], ["N", 0.8333, 0.1667, 0.1852], ["Ga", 0.0, 0.5, 0.2282], ["Ga", 0.1667, 0.8333, 0.2282], ["Ga", 0.0, 0.0, 0.2282], ["Ga", 0.1667, 0.3333, 0.2282], ["Ga", 0.3333, 0.6667, 0.2282], ["Ga", 0.3333, 0.1667, 0.2282], ["Ga", 0.5, 0.5, 0.2282], ["Ga", 0.6667, 0.8333, 0.2282], ["Ga", 0.5, 0.0, 0.2282], ["Ga", 0.6667, 0.3333, 0.2282], ["Ga", 0.8333, 0.6667, 0.2282], ["Ga", 0.8333, 0.1667, 0.2282], ["N", 0.1667, 0.6667, 0.2422], ["N", 0.3333, 1.0, 0.2422], ["N", 0.1667, 0.1667, 0.2422], ["N", 0.3333, 0.5, 0.2422], ["N", 0.5, 0.8333, 0.2422], ["N", 0.5, 0.3333, 0.2422], ["N", 0.6667, 0.6667, 0.2422], ["N", 0.8333, 1.0, 0.2422], ["N", 0.6667, 0.1667, 0.2422], ["N", 0.8333, 0.5, 0.2422], ["N", 0.0, 0.8333, 0.2422], ["N", 1.0, 0.3333, 0.2422], ["H", 0.3333, 1.0, 0.2646], ["H", 0.1667, 0.1667, 0.2646], ["H", 0.3333, 0.5, 0.2646], ["H", 0.5, 0.8333, 0.2646], ["H", 0.6667, 0.6667, 0.2646], ["H", 0.6667, 0.1667, 0.2646], ["H", 0.8333, 0.5, 0.2646], ["H", 0.0, 0.8333, 0.2646], ["H", 1.0, 0.3333, 0.2646], ["Al", 0.1947, 0.6954, 0.7496], ["O", 0.9394, 0.8587, 0.6993], ["Al", 0.0653, 0.068, 0.8432], ["N", 0.9006, 0.2354, 0.7673], ["O", 0.4747, 0.8251, 0.7049], ["O", 0.2067, 0.7133, 0.7097], ["Al", 0.6245, 0.9163, 0.7259], ["Al", 0.2226, 0.7591, 0.9331], ["O", 0.5191, 0.7848, 0.808], ["O", 0.8254, 0.151, 0.9605], ["O", 0.6566, 0.8627, 0.9606], ["O", 0.513, 0.5835, 0.7539], ["O", 0.1481, 0.9694, 0.8267], ["O", 0.8197, 0.1942, 0.863], ["O", 0.2653, 0.2071, 0.8423], ["Al", 0.4082, 0.3488, 0.9349], ["O", 0.8171, 0.4494, 0.9021], ["O", 0.7324, 0.4742, 0.8427], ["Zr", 0.5127, 0.6721, 0.6837], ["O", 0.5789, 0.8131, 0.9064], ["O", 0.0297, 0.5561, 0.7569], ["Al", 0.8423, 0.6789, 0.784], ["O", 0.0615, 0.0672, 0.7512], ["O", 0.3411, 0.6845, 0.6591], ["O", 0.5784, 0.4385, 0.9164], ["O", 0.6168, 0.1951, 0.9105], ["O", 0.4015, 0.3267, 0.7097], ["Al", 0.785, 0.7159, 0.7159], ["Zr", 0.6125, 0.359, 0.8787], ["Al", 0.4455, 0.8012, 0.8822], ["O", 0.833, 0.0227, 0.9085], ["Al", 0.6663, 0.134, 0.675], ["O", 0.5265, 0.9302, 0.8528], ["N", 0.987, 0.3351, 0.9082], ["Zr", 0.1682, 0.4506, 0.9313], ["Al", 0.1922, 0.5638, 0.6892], ["O", 0.0522, 0.4848, 0.6593], ["O", 0.0135, 0.9996, 0.6527], ["Al", 0.9347, 0.1736, 0.8864], ["O", 0.6636, 0.2996, 0.6587], ["O", 0.1291, 0.6092, 0.9124], ["O", 0.6421, 0.2161, 0.7762], ["Al", 0.9855, 0.491, 0.8915], ["Zr", 0.363, 0.9122, 0.6875], ["O", 0.1815, 0.346, 0.9636], ["N", 0.8403, 0.1671, 0.657], ["O", 0.8841, 0.7308, 0.7473], ["O", 0.3733, 0.1985, 0.899], ["O", 0.6804, 0.8246, 0.655], ["O", 0.2953, 0.3822, 0.9124], ["O", 0.0378, 0.1626, 0.8135], ["O", 0.4714, 0.4893, 0.6552], ["O", 0.974, 0.6917, 0.809], ["Al", 0.1922, 0.5718, 0.8405], ["O", 0.2063, 0.8879, 0.6549], ["O", 0.3705, 0.1942, 0.9568], ["O", 0.6601, 0.5682, 0.6972], ["O", 0.823, 0.662, 0.9615], ["Zr", 0.0484, 0.2414, 0.7392], ["O", 0.0536, 0.3938, 0.7091], ["O", 0.4015, 0.2484, 0.7972], ["Al", 0.3213, 0.3566, 0.6754], ["O", 0.363, 0.9714, 0.8085], ["Zr", 0.8122, 0.3061, 0.9355], ["Zr", 0.7241, 0.8761, 0.8236], ["Zr", 0.2566, 0.3218, 0.8046], ["O", 0.7422, 0.4967, 0.7808], ["O", 0.6308, 0.9449, 0.7619], ["Al", 0.412, 0.8507, 0.8204], ["O", 0.5119, 0.4888, 0.9623], ["Zr", 0.5908, 0.3456, 0.6968], ["N", 0.3286, 0.5088, 0.7003], ["O", 0.2421, 0.3528, 0.7596], ["N", 0.3776, 0.8771, 0.9106], ["N", 0.1322, 0.8349, 0.9527], ["O", 0.8805, 0.9531, 0.8552], ["O", 0.4645, 0.4256, 0.8648], ["O", 0.5195, 0.9949, 0.6542], ["O", 0.5018, 0.9955, 0.9594], ["O", 0.7305, 0.0614, 0.7041], ["O", 0.1658, 0.3254, 0.6555], ["Al", 0.0083, 0.3021, 0.6742], ["O", 0.0264, 0.5427, 0.8553], ["Al", 0.4723, 0.5805, 0.8514], ["Zr", 0.849, 0.4003, 0.7586], ["O", 0.018, 0.1547, 0.6985], ["Al", 0.505, 0.847, 0.9397], ["Al", 0.7149, 0.1062, 0.7768], ["O", 0.3227, 0.6776, 0.7665], ["Al", 0.6547, 0.113, 0.8469], ["N", 0.3435, 0.6284, 0.8643], ["Al", 0.8215, 0.9982, 0.9465], ["Al", 0.1645, 0.0138, 0.6702], ["Al", 0.3824, 0.4509, 0.7333], ["Al", 0.29, 0.2818, 0.8795], ["O", 0.2278, 0.9909, 0.7048], ["O", 0.0939, 0.1799, 0.8764], ["O", 0.1683, 0.8373, 0.7652], ["O", 0.6437, 0.7322, 0.8579], ["Al", 0.9028, 0.5312, 0.829], ["O", 0.3325, 0.6941, 0.9556], ["O", 0.9861, 0.4514, 0.9597], ["Zr", 0.8483, 0.9834, 0.6811], ["O", 0.7379, 0.079, 0.8144], ["O", 0.7439, 0.3801, 0.7214], ["Zr", 0.077, 0.915, 0.7362], ["Zr", 0.6077, 0.3273, 0.8056], ["Al", 0.1616, 0.8337, 0.8061], ["Al", 0.953, 0.2711, 0.8097], ["O", 0.8689, 0.379, 0.8095], ["O", 0.697, 0.3707, 0.9618], ["Al", 0.4487, 0.648, 0.7812], ["O", 0.7779, 0.7823, 0.7969], ["N", 0.542, 0.1969, 0.8438], ["Al", 0.3444, 0.1062, 0.8261], ["O", 0.1329, 0.4153, 0.8193], ["O", 0.9512, 0.9626, 0.9605], ["O", 0.2301, 0.7263, 0.8216], ["O", 0.6968, 0.8139, 0.7124], ["O", 0.5184, 0.1176, 0.6993], ["Al", 0.7614, 0.8469, 0.8894], ["Zr", 0.4244, 0.0757, 0.9252], ["Al", 0.9561, 0.8159, 0.9421], ["O", 0.4152, 0.5198, 0.8123], ["O", 0.8584, 0.7922, 0.9103], ["O", 0.3055, 0.1846, 0.6578], ["Al", 0.6763, 0.5127, 0.9478]]}, "structure_after_r2scan": {"lattice_angstrom": [[9.567, 5.524, 0.0], [-9.567, 5.524, 0.0], [0.0, 0.0, 45.534]], "sites_fractional": [["Ga", 0.0114, 0.4982, 0.6204], ["Ga", 0.174, 0.8381, 0.6158], ["Ga", 0.0015, 0.0025, 0.6135], ["Ga", 0.1667, 0.332, 0.6154], ["Ga", 0.334, 0.6674, 0.6186], ["Ga", 0.334, 0.1704, 0.6171], ["Ga", 0.4969, 0.4972, 0.6158], ["Ga", 0.6679, 0.8341, 0.6154], ["Ga", 0.5028, 0.9987, 0.6147], ["Ga", 0.6667, 0.3263, 0.6188], ["Ga", 0.8353, 0.6652, 0.6097], ["Ga", 0.8354, 0.167, 0.6167], ["N", 0.1682, 0.6683, 0.6034], ["N", 0.3381, 0.0061, 0.6017], ["N", 0.1695, 0.1678, 0.6007], ["N", 0.3327, 0.5017, 0.602], ["N", 0.4998, 0.8296, 0.6017], ["N", 0.504, 0.3333, 0.6032], ["N", 0.6668, 0.6636, 0.602], ["N", 0.8336, 0.9988, 0.6011], ["N", 0.6689, 0.1668, 0.6015], ["N", 0.8381, 0.4968, 0.6054], ["N", 0.003, 0.8324, 0.6016], ["N", 0.002, 0.3342, 0.6017], ["Ga", 0.1669, 0.6662, 0.5602], ["Ga", 0.3346, 0.0018, 0.5592], ["Ga", 0.1679, 0.1679, 0.5587], ["Ga", 0.3325, 0.5007, 0.5595], ["Ga", 0.4991, 0.8322, 0.5593], ["Ga", 0.5004, 0.3326, 0.5599], ["Ga", 0.665, 0.6663, 0.5586], ["Ga", 0.833, 0.0006, 0.5589], ["Ga", 0.6671, 0.1666, 0.5593], ["Ga", 0.8343, 0.4968, 0.5599], ["Ga", 0.002, 0.8346, 0.5583], ["Ga", 0.0002, 0.3333, 0.5595], ["N", 0.0, 0.5, 0.5451], ["N", 0.1667, 0.8333, 0.5451], ["N", 0.0, 0.0, 0.5451], ["N", 0.1667, 0.3333, 0.5451], ["N", 0.3333, 0.6667, 0.5451], ["N", 0.3333, 0.1667, 0.5451], ["N", 0.5, 0.5, 0.5451], ["N", 0.6667, 0.8333, 0.5451], ["N", 0.5, 0.0, 0.5451], ["N", 0.6667, 0.3333, 0.5451], ["N", 0.8333, 0.6667, 0.5451], ["N", 0.8333, 0.1667, 0.5451], ["Ga", 0.0, 0.5, 0.5021], ["Ga", 0.1667, 0.8333, 0.5021], ["Ga", 0.0, 0.0, 0.5021], ["Ga", 0.1667, 0.3333, 0.5021], ["Ga", 0.3333, 0.6667, 0.5021], ["Ga", 0.3333, 0.1667, 0.5021], ["Ga", 0.5, 0.5, 0.5021], ["Ga", 0.6667, 0.8333, 0.5021], ["Ga", 0.5, 0.0, 0.5021], ["Ga", 0.6667, 0.3333, 0.5021], ["Ga", 0.8333, 0.6667, 0.5021], ["Ga", 0.8333, 0.1667, 0.5021], ["N", 0.1667, 0.6667, 0.488], ["N", 0.3333, 1.0, 0.488], ["N", 0.1667, 0.1667, 0.488], ["N", 0.3333, 0.5, 0.488], ["N", 0.5, 0.8333, 0.488], ["N", 0.5, 0.3333, 0.488], ["N", 0.6667, 0.6667, 0.488], ["N", 0.8333, 1.0, 0.488], ["N", 0.6667, 0.1667, 0.488], ["N", 0.8333, 0.5, 0.488], ["N", 0.0, 0.8333, 0.488], ["N", 1.0, 0.3333, 0.488], ["Ga", 0.1667, 0.6667, 0.4451], ["Ga", 0.3333, 1.0, 0.4451], ["Ga", 0.1667, 0.1667, 0.4451], ["Ga", 0.3333, 0.5, 0.4451], ["Ga", 0.5, 0.8333, 0.4451], ["Ga", 0.5, 0.3333, 0.4451], ["Ga", 0.6667, 0.6667, 0.4451], ["Ga", 0.8333, 1.0, 0.4451], ["Ga", 0.6667, 0.1667, 0.4451], ["Ga", 0.8333, 0.5, 0.4451], ["Ga", 0.0, 0.8333, 0.4451], ["Ga", 1.0, 0.3333, 0.4451], ["N", 0.0, 0.5, 0.431], ["N", 0.1667, 0.8333, 0.431], ["N", 0.0, 0.0, 0.431], ["N", 0.1667, 0.3333, 0.431], ["N", 0.3333, 0.6667, 0.431], ["N", 0.3333, 0.1667, 0.431], ["N", 0.5, 0.5, 0.431], ["N", 0.6667, 0.8333, 0.431], ["N", 0.5, 0.0, 0.431], ["N", 0.6667, 0.3333, 0.431], ["N", 0.8333, 0.6667, 0.431], ["N", 0.8333, 0.1667, 0.431], ["Ga", 0.0, 0.5, 0.388], ["Ga", 0.1667, 0.8333, 0.388], ["Ga", 0.0, 0.0, 0.388], ["Ga", 0.1667, 0.3333, 0.388], ["Ga", 0.3333, 0.6667, 0.388], ["Ga", 0.3333, 0.1667, 0.388], ["Ga", 0.5, 0.5, 0.388], ["Ga", 0.6667, 0.8333, 0.388], ["Ga", 0.5, 0.0, 0.388], ["Ga", 0.6667, 0.3333, 0.388], ["Ga", 0.8333, 0.6667, 0.388], ["Ga", 0.8333, 0.1667, 0.388], ["N", 0.1667, 0.6667, 0.374], ["N", 0.3333, 1.0, 0.374], ["N", 0.1667, 0.1667, 0.374], ["N", 0.3333, 0.5, 0.374], ["N", 0.5, 0.8333, 0.374], ["N", 0.5, 0.3333, 0.374], ["N", 0.6667, 0.6667, 0.374], ["N", 0.8333, 1.0, 0.374], ["N", 0.6667, 0.1667, 0.374], ["N", 0.8333, 0.5, 0.374], ["N", 0.0, 0.8333, 0.374], ["N", 1.0, 0.3333, 0.374], ["H", 0.3333, 1.0, 0.3516], ["H", 0.1667, 0.1667, 0.3516], ["H", 0.3333, 0.5, 0.3516], ["H", 0.5, 0.8333, 0.3516], ["H", 0.6667, 0.6667, 0.3516], ["H", 0.6667, 0.1667, 0.3516], ["H", 0.8333, 0.5, 0.3516], ["H", 0.0, 0.8333, 0.3516], ["H", 1.0, 0.3333, 0.3516], ["Ga", 0.9973, 0.4942, 0.999], ["Ga", 0.1567, 0.8334, 0.9947], ["Ga", 0.9946, 0.997, 0.0005], ["Ga", 0.1702, 0.3353, 0.0014], ["Ga", 0.3293, 0.6703, 0.9987], ["Ga", 0.334, 0.1675, 0.9978], ["Ga", 0.4986, 0.5027, 0.0031], ["Ga", 0.6614, 0.834, 0.001], ["Ga", 0.4986, 0.0018, 0.9997], ["Ga", 0.666, 0.3356, 0.0025], ["Ga", 0.8308, 0.6648, 0.0018], ["Ga", 0.8333, 0.1664, 0.0017], ["N", 0.1615, 0.6674, 0.012], ["N", 0.3281, 0.9982, 0.0121], ["N", 0.1654, 0.1637, 0.013], ["N", 0.3335, 0.5072, 0.0148], ["N", 0.4949, 0.8335, 0.0142], ["N", 0.4972, 0.3321, 0.015], ["N", 0.6665, 0.6704, 0.0149], ["N", 0.8302, 0.9991, 0.015], ["N", 0.666, 0.1677, 0.0143], ["N", 0.8356, 0.5007, 0.0149], ["N", 0.997, 0.8328, 0.0141], ["N", 0.0012, 0.3309, 0.0149], ["Ga", 0.1659, 0.6674, 0.0556], ["Ga", 0.3316, 0.9993, 0.0556], ["Ga", 0.1669, 0.166, 0.0564], ["Ga", 0.3332, 0.5019, 0.0574], ["Ga", 0.4987, 0.833, 0.0569], ["Ga", 0.4989, 0.3321, 0.0574], ["Ga", 0.6672, 0.6678, 0.0575], ["Ga", 0.8332, 0.9998, 0.0574], ["Ga", 0.6662, 0.1663, 0.0572], ["Ga", 0.8346, 0.5004, 0.0574], ["Ga", 0.0008, 0.8334, 0.0567], ["Ga", 0.0003, 0.3334, 0.0573], ["N", 0.0, 0.5, 0.0711], ["N", 0.1667, 0.8333, 0.0711], ["N", 0.0, 0.0, 0.0711], ["N", 0.1667, 0.3333, 0.0711], ["N", 0.3333, 0.6667, 0.0711], ["N", 0.3333, 0.1667, 0.0711], ["N", 0.5, 0.5, 0.0711], ["N", 0.6667, 0.8333, 0.0711], ["N", 0.5, 0.0, 0.0711], ["N", 0.6667, 0.3333, 0.0711], ["N", 0.8333, 0.6667, 0.0711], ["N", 0.8333, 0.1667, 0.0711], ["Ga", 0.0, 0.5, 0.1141], ["Ga", 0.1667, 0.8333, 0.1141], ["Ga", 0.0, 0.0, 0.1141], ["Ga", 0.1667, 0.3333, 0.1141], ["Ga", 0.3333, 0.6667, 0.1141], ["Ga", 0.3333, 0.1667, 0.1141], ["Ga", 0.5, 0.5, 0.1141], ["Ga", 0.6667, 0.8333, 0.1141], ["Ga", 0.5, 0.0, 0.1141], ["Ga", 0.6667, 0.3333, 0.1141], ["Ga", 0.8333, 0.6667, 0.1141], ["Ga", 0.8333, 0.1667, 0.1141], ["N", 0.1667, 0.6667, 0.1281], ["N", 0.3333, 1.0, 0.1281], ["N", 0.1667, 0.1667, 0.1281], ["N", 0.3333, 0.5, 0.1281], ["N", 0.5, 0.8333, 0.1281], ["N", 0.5, 0.3333, 0.1281], ["N", 0.6667, 0.6667, 0.1281], ["N", 0.8333, 1.0, 0.1281], ["N", 0.6667, 0.1667, 0.1281], ["N", 0.8333, 0.5, 0.1281], ["N", 0.0, 0.8333, 0.1281], ["N", 1.0, 0.3333, 0.1281], ["Ga", 0.1667, 0.6667, 0.1711], ["Ga", 0.3333, 1.0, 0.1711], ["Ga", 0.1667, 0.1667, 0.1711], ["Ga", 0.3333, 0.5, 0.1711], ["Ga", 0.5, 0.8333, 0.1711], ["Ga", 0.5, 0.3333, 0.1711], ["Ga", 0.6667, 0.6667, 0.1711], ["Ga", 0.8333, 1.0, 0.1711], ["Ga", 0.6667, 0.1667, 0.1711], ["Ga", 0.8333, 0.5, 0.1711], ["Ga", 0.0, 0.8333, 0.1711], ["Ga", 1.0, 0.3333, 0.1711], ["N", 0.0, 0.5, 0.1852], ["N", 0.1667, 0.8333, 0.1852], ["N", 0.0, 0.0, 0.1852], ["N", 0.1667, 0.3333, 0.1852], ["N", 0.3333, 0.6667, 0.1852], ["N", 0.3333, 0.1667, 0.1852], ["N", 0.5, 0.5, 0.1852], ["N", 0.6667, 0.8333, 0.1852], ["N", 0.5, 0.0, 0.1852], ["N", 0.6667, 0.3333, 0.1852], ["N", 0.8333, 0.6667, 0.1852], ["N", 0.8333, 0.1667, 0.1852], ["Ga", 0.0, 0.5, 0.2282], ["Ga", 0.1667, 0.8333, 0.2282], ["Ga", 0.0, 0.0, 0.2282], ["Ga", 0.1667, 0.3333, 0.2282], ["Ga", 0.3333, 0.6667, 0.2282], ["Ga", 0.3333, 0.1667, 0.2282], ["Ga", 0.5, 0.5, 0.2282], ["Ga", 0.6667, 0.8333, 0.2282], ["Ga", 0.5, 0.0, 0.2282], ["Ga", 0.6667, 0.3333, 0.2282], ["Ga", 0.8333, 0.6667, 0.2282], ["Ga", 0.8333, 0.1667, 0.2282], ["N", 0.1667, 0.6667, 0.2422], ["N", 0.3333, 1.0, 0.2422], ["N", 0.1667, 0.1667, 0.2422], ["N", 0.3333, 0.5, 0.2422], ["N", 0.5, 0.8333, 0.2422], ["N", 0.5, 0.3333, 0.2422], ["N", 0.6667, 0.6667, 0.2422], ["N", 0.8333, 1.0, 0.2422], ["N", 0.6667, 0.1667, 0.2422], ["N", 0.8333, 0.5, 0.2422], ["N", 0.0, 0.8333, 0.2422], ["N", 1.0, 0.3333, 0.2422], ["H", 0.3333, 1.0, 0.2646], ["H", 0.1667, 0.1667, 0.2646], ["H", 0.3333, 0.5, 0.2646], ["H", 0.5, 0.8333, 0.2646], ["H", 0.6667, 0.6667, 0.2646], ["H", 0.6667, 0.1667, 0.2646], ["H", 0.8333, 0.5, 0.2646], ["H", 0.0, 0.8333, 0.2646], ["H", 1.0, 0.3333, 0.2646], ["Al", 0.1829, 0.6894, 0.7497], ["O", 0.9276, 0.8528, 0.7003], ["Al", 0.0502, 0.0569, 0.8439], ["N", 0.8862, 0.2292, 0.7683], ["O", 0.4668, 0.8207, 0.7047], ["O", 0.1982, 0.709, 0.7098], ["Al", 0.6145, 0.9111, 0.7261], ["Al", 0.2177, 0.7588, 0.9338], ["O", 0.5038, 0.7763, 0.8085], ["O", 0.8257, 0.1478, 0.9605], ["O", 0.6507, 0.8615, 0.9607], ["O", 0.4994, 0.572, 0.7558], ["O", 0.1345, 0.9613, 0.8277], ["O", 0.8297, 0.1985, 0.8574], ["O", 0.2502, 0.2014, 0.8422], ["Al", 0.3797, 0.3568, 0.9411], ["O", 0.8058, 0.4551, 0.9062], ["O", 0.7194, 0.4737, 0.8443], ["Zr", 0.5063, 0.6666, 0.6844], ["O", 0.5696, 0.8103, 0.9068], ["O", 0.018, 0.5514, 0.7571], ["Al", 0.8318, 0.6742, 0.7846], ["O", 0.0461, 0.0594, 0.752], ["O", 0.3363, 0.6796, 0.6592], ["O", 0.5455, 0.4098, 0.9185], ["O", 0.614, 0.1903, 0.9092], ["O", 0.3923, 0.3207, 0.7105], ["Al", 0.7748, 0.7098, 0.717], ["Zr", 0.5946, 0.355, 0.8787], ["Al", 0.4348, 0.7982, 0.883], ["O", 0.8177, 0.0241, 0.9078], ["Al", 0.6611, 0.1299, 0.6754], ["O", 0.5182, 0.9275, 0.8536], ["N", 0.9728, 0.3323, 0.9072], ["Zr", 0.1541, 0.4457, 0.9304], ["Al", 0.1858, 0.5588, 0.6896], ["O", 0.0476, 0.4794, 0.6594], ["O", 0.0094, 0.995, 0.6533], ["Al", 0.9265, 0.1707, 0.8854], ["O", 0.658, 0.2957, 0.6592], ["O", 0.1206, 0.6065, 0.9137], ["O", 0.627, 0.211, 0.7771], ["Al", 0.9711, 0.4952, 0.8932], ["Zr", 0.3566, 0.9091, 0.6879], ["O", 0.2193, 0.3596, 0.9625], ["N", 0.8349, 0.1622, 0.6574], ["O", 0.8749, 0.7258, 0.7481], ["O", 0.3543, 0.1702, 0.8946], ["O", 0.6755, 0.8204, 0.6554], ["O", 0.2783, 0.3714, 0.9114], ["O", 0.0189, 0.1521, 0.8151], ["O", 0.4666, 0.4856, 0.6554], ["O", 0.962, 0.6869, 0.8098], ["Al", 0.1766, 0.566, 0.8424], ["O", 0.2037, 0.8868, 0.655], ["O", 0.3582, 0.1926, 0.9568], ["O", 0.6497, 0.5625, 0.6985], ["O", 0.8151, 0.6523, 0.9607], ["Zr", 0.0328, 0.2351, 0.7402], ["O", 0.0489, 0.3898, 0.7095], ["O", 0.3857, 0.2419, 0.7979], ["Al", 0.317, 0.3541, 0.676], ["O", 0.3499, 0.9647, 0.81], ["Zr", 0.7982, 0.2935, 0.9354], ["Zr", 0.7091, 0.8684, 0.8235], ["Zr", 0.2339, 0.3125, 0.8055], ["O", 0.7312, 0.4928, 0.7819], ["O", 0.6147, 0.9399, 0.7619], ["Al", 0.3999, 0.8446, 0.8215], ["O", 0.5157, 0.4965, 0.9634], ["Zr", 0.582, 0.339, 0.6976], ["N", 0.3233, 0.5053, 0.7008], ["O", 0.2268, 0.346, 0.7603], ["N", 0.3702, 0.8771, 0.9114], ["N", 0.1221, 0.829, 0.9532], ["O", 0.8637, 0.9436, 0.8557], ["O", 0.4506, 0.4187, 0.8656], ["O", 0.5145, 0.9919, 0.6546], ["O", 0.5026, 0.0007, 0.9593], ["O", 0.7231, 0.0552, 0.7044], ["O", 0.161, 0.3196, 0.6559], ["Al", 0.0031, 0.2958, 0.6749], ["O", 0.0112, 0.543, 0.857], ["Al", 0.4548, 0.5733, 0.8522], ["Zr", 0.8387, 0.395, 0.7604], ["O", 0.0085, 0.1496, 0.6989], ["Al", 0.4993, 0.8495, 0.9399], ["Al", 0.6998, 0.1012, 0.7768], ["O", 0.3089, 0.6666, 0.7659], ["Al", 0.6456, 0.1103, 0.8465], ["N", 0.33, 0.6251, 0.8659], ["Al", 0.8141, 0.9919, 0.9455], ["Al", 0.1629, 0.0135, 0.6704], ["Al", 0.3702, 0.443, 0.7343], ["Al", 0.2764, 0.2684, 0.8799], ["O", 0.2177, 0.986, 0.7052], ["O", 0.0803, 0.1653, 0.8777], ["O", 0.1579, 0.8312, 0.7658], ["O", 0.6273, 0.7242, 0.858], ["Al", 0.8879, 0.5272, 0.83], ["O", 0.3287, 0.6975, 0.9564], ["O", 0.989, 0.4399, 0.9601], ["Zr", 0.8413, 0.9769, 0.682], ["O", 0.7173, 0.0676, 0.8141], ["O", 0.7324, 0.3717, 0.7227], ["Zr", 0.0674, 0.9105, 0.7368], ["Zr", 0.5922, 0.3233, 0.8059], ["Al", 0.1501, 0.8269, 0.8069], ["Al", 0.9273, 0.2572, 0.8164], ["O", 0.8532, 0.374, 0.8109], ["O", 0.6913, 0.3625, 0.9621], ["Al", 0.4318, 0.6375, 0.7821], ["O", 0.7648, 0.7757, 0.797], ["N", 0.5343, 0.1947, 0.8442], ["Al", 0.3312, 0.1009, 0.8268], ["O", 0.1131, 0.403, 0.8236], ["O", 0.944, 0.9584, 0.9604], ["O", 0.2177, 0.718, 0.822], ["O", 0.6866, 0.8077, 0.7134], ["O", 0.5108, 0.1124, 0.6998], ["Al", 0.7463, 0.8423, 0.889], ["Zr", 0.417, 0.0788, 0.9242], ["Al", 0.9462, 0.8099, 0.942], ["O", 0.3937, 0.5107, 0.8137], ["O", 0.8445, 0.7927, 0.9112], ["O", 0.3046, 0.1829, 0.658], ["Al", 0.668, 0.5002, 0.946]]}, "definitions": "The barrier for holes is the channel's valence edge less the insulator's, and that for electrons is the insulator's conduction edge less the channel's. By our own rule, the glass's valence edge passes over one filled level for every 20 anions, which in oxides usually puts it 0.2 to 0.7 eV under the highest, and with nitrogen can put it further. Its conduction edge passes over up to as many empty levels that are spread over fewer than ten atoms.", "run_times": ["r²SCAN and HSE06 on the channel's crystal (4 atoms): 11 s on 16 vCPUs (Intel Xeon).", "melt, quench and vibrations of the glass with PET-MAD, 6 runs (113 atoms): 2,261 to 6,283 s each on 4 vCPUs (AMD EPYC).", "r²SCAN relaxation of the glass in the DFT code, 6 runs (113 atoms): 131 to 214 s each on 16 vCPUs (AMD EPYC, Intel Xeon).", "levels of the glass in the DFT code, once with HSE06 and twice with dielectric-dependent PBE0, 6 runs (113 atoms): 205 to 274 s each on 16 vCPUs (Intel Xeon).", "melt and quench of the insulator on the channel with PET-MAD, 10 runs (295 atoms): 807 to 1,757 s each on 16 vCPUs (AMD EPYC, Intel Xeon).", "r²SCAN relaxation of the stack in the DFT code, 10 runs (385 atoms): 275 to 1,203 s each on 16 vCPUs (AMD EPYC, Intel Xeon)."]}